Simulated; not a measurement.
{"formula": "MgGa2Se2S2", "space_group": "R-3m", "property": "band gap under pressure", "method": {"name": "r²SCAN+rVV10, from cells of slightly less and more volume with the shape and atoms relaxed, at 0 K", "program": "dft", "known_error": "In our tests of r²SCAN on nine mostly stiff crystals without moments, the gap's dE/d ln V was on average 1.0 eV from the measured one and its dE/dP 7 meV per GPa, though a soft crystal's error per GPa can be many times that."}, "notes": ["Its molecules, chains or layers are only weakly bound to one another, so the modulus, and any slope per GPa, is rough.", "The remaining notes are on the crystal's structure and ground state.", "The gap in r²SCAN+rVV10 is typically 20 to 30% too narrow, by our tests."], "values": {"gap_slope_with_pressure_meV_per_GPa": 69.9, "gap_slope_with_log_volume_eV": -2.47, "least_direct_gap_slope_with_log_volume_eV": -2.47, "hydrostatic_bulk_modulus_GPa": 35.4}, "structure": {"cell": {"a": 3.806, "c": 37.604}, "sites": [["Mg", "3a", 0, 0, 0], ["Ga", "6c", 0, 0, 0.2401], ["Se", "6c", 0, 0, 0.1227], ["S", "6c", 0, 0, 0.2982]], "relaxed_in": "r²SCAN+rVV10", "starting_structure": "a calculated one, made by putting other elements into a structure from the Materials Project or the Crystallography Open Database and relaxing it with the learned potential PET-OMat"}, "ground_state": {"method": "r²SCAN+rVV10", "program": "dft", "energy_above_hull_meV_per_atom": 0, "band_gap_eV": 1.82, "magnetic_order": "none"}, "notes_on_the_results": {"notes": ["With 2% less and more volume (steps of 0.02 in ln V), and the shape and atoms relaxed, the pressure changes by +0.80 and −0.62 GPa, which is a bulk modulus of 35.4 GPa. Each 1% of volume changes a by 0.20% and c by 0.60%.", "The r²SCAN+rVV10 gap changes by +53 meV when squeezed and by −46 meV when stretched, so dE/d ln V is −2.47 eV and dE/dP is 69.9 meV per GPa.", "The gap stays direct, so the least direct gap has nearly the same slope."]}, "run_times": {"this_property": ["r²SCAN+rVV10 relaxation in a fixed cell, 7 runs (7 atoms, 256 k-points): from 5 s (1 step) to 17 s (5 steps) on 16 vCPUs (AMD EPYC), summing to 63 s.", "r²SCAN+rVV10 single point with band energies, 3 runs (7 atoms, 100 k-points, bands at 20 k-points): 7 to 8 s each on 4 vCPUs (AMD EPYC), summing to 23 s.", "Together these used 18 vCPU-minutes."]}}